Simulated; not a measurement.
{"formula": "AgGaAl4S8", "space_group": "P-42m", "property": "Seebeck coefficient against doping and temperature", "of": {"carriers": "electrons"}, "method": {"name": "Boltzmann equation at a constant relaxation time, on HSE06's bands with spin–orbit coupling, as our own script fitted them to its levels and r²SCAN's", "program": "The DFT code and BoltzTraP2 26.3.1", "known_error": "In our only tests with gaps over 1 eV in r²SCAN, on three oxides and TiCoSb, whose gaps reach 2.2 eV, it fell short of all 14 measured coefficients, typically by a third. Our checks add no k-points between the lines that a note describes, so a value can occasionally be off by several times what they show, above all where many bands cross near an edge, as in a supercell."}, "notes": ["Each mass is that of one parabolic band with as many electrons and the same conductivity or Seebeck coefficient.", "The values without an axis are for grains of all orientations side by side.", "While one sign of carrier conducts, the coefficient depends on how the relaxation time changes with energy, and not on its length. The second set of values has scattering in proportion to the density of states, which in doped crystals missed measurements by more, nearly always falling short, and sometimes had the wrong sign.", "Doping only moves the Fermi level in the static crystal's bands, which is crude at 10²¹ per cm³. Phonon drag and polarons are left out, and whether the crystal can be so doped or so heated isn't calculated.", "The remaining notes are on the crystal's structure and ground state.", "r²SCAN puts Cu's and Ag's filled d levels too high, so such a compound's gap is typically 0.6 to 1.1 eV too narrow, and can close."], "caution": "Some of these results are doubtful; see the notes after them.", "structure": {"cell": {"a": 5.198, "c": 11.251}, "sites": [["Ag", "1a", 0, 0, 0], ["Ga", "1b", 0.5, 0.5, 0.5], ["Al", "4m", 0, 0.5, 0.2605], ["S", "4n", 0.2408, 0.2408, 0.3871], ["S", "4n", 0.2595, 0.2595, 0.8501]], "relaxed_in": "r²SCAN", "starting_structure": "a calculated one, made by putting other elements into a structure from the Materials Project or the Crystallography Open Database and relaxing it with the learned potential PET-OMat"}, "values": {"net_doping_per_cm3": [1e+18, 1e+19, 1e+20, 1e+21], "seebeck_coefficient_microvolt_per_K": {"300 K": [-412, -228, -129, -57], "600 K": [-588, -395, -231, -104], "900 K": [-683, -486, -300, -141]}, "seebeck_coefficient_with_scattering_by_density_of_states_microvolt_per_K": {"300 K": [-335, -146, -11, -28], "600 K": [-449, -254, -90, -46], "900 K": [-536, -340, -161, -66]}, "seebeck_coefficient_by_axis_microvolt_per_K": {"a": {"300 K": [-420, -238, -136, -56], "600 K": [-596, -403, -235, -105], "900 K": [-688, -490, -302, -143]}, "c": {"300 K": [-383, -193, -88, -62], "600 K": [-544, -352, -205, -104], "900 K": [-655, -459, -280, -129]}}, "conductivity_over_relaxation_time_1e18_per_ohm_m_s": {"300 K": [0.053, 0.51, 4.0, 32], "600 K": [0.04, 0.4, 3.7, 31], "900 K": [0.035, 0.34, 3.3, 29]}, "conductivity_over_relaxation_time_by_axis_1e18_per_ohm_m_s": {"a": {"300 K": [0.062, 0.6, 5.1, 42], "600 K": [0.051, 0.5, 4.7, 41], "900 K": [0.045, 0.45, 4.3, 39]}, "c": {"300 K": [0.036, 0.33, 1.6, 12], "600 K": [0.02, 0.19, 1.5, 12], "900 K": [0.014, 0.14, 1.3, 11]}}, "fermi_level_above_the_conduction_band_bottom_eV": {"300 K": [-0.05, 0.01, 0.11, 0.28], "600 K": [-0.19, -0.07, 0.06, 0.27], "900 K": [-0.37, -0.19, 0.0, 0.24]}, "conductivity_mass_in_electron_masses": {"300 K": [0.53, 0.55, 0.71, 0.88], "600 K": [0.7, 0.71, 0.77, 0.91], "900 K": [0.81, 0.82, 0.85, 0.96]}, "seebeck_mass_in_electron_masses": {"300 K": [0.53, 0.57, 1.1, 1.9], "600 K": [1.0, 1.1, 1.3, 1.9], "900 K": [1.4, 1.5, 1.6, 1.9]}, "highest_power_factor_over_relaxation_time_1e10_W_per_m_K2_s": {"300 K": 11, "600 K": 34, "900 K": 58}, "doping_at_that_power_factor_per_cm3": {"300 K": 7e+20, "600 K": 9e+20, "900 K": 1e+21}, "seebeck_coefficient_at_that_power_factor_microvolt_per_K": {"300 K": -70, "600 K": -112, "900 K": -141}, "with_a_coefficient_of_at_least_100_microvolt_per_K": {"highest_power_factor_over_relaxation_time_1e10_W_per_m_K2_s": {"300 K": 9.9}, "doping_at_that_power_factor_per_cm3": {"300 K": 3e+20}, "seebeck_coefficient_at_that_power_factor_microvolt_per_K": {"300 K": -101}}, "gap_of_these_bands_eV": 3.0}, "ground_state": {"method": "r²SCAN", "program": "dft", "energy_above_hull_meV_per_atom": 16, "magnetic_order": "none"}, "notes_on_the_results": {"notes": ["The bands are r²SCAN's, corrected by a fit to HSE06's own levels at 55 k-points. Near the edges the fit misses a point that is left out of it by about 6 meV, on average.", "The bands have a gap of 3.00 eV, against a gap of 2.30 eV in r²SCAN with spin–orbit coupling.", "Within 0.3 eV of their bottom, the conduction bands have minima at Γ (one valley), at Γ (one valley, 0.12 eV higher), at Γ (one valley, shared by 2 bands, 0.14 eV higher) and at M (one valley, 0.23 eV higher). Valleys with a barrier of under 15 meV between them count as one. Where two bands cross, the interpolation can make the crossing look like a valley.", "The sums count the calculated bands' states within 1.2 eV of the band edges, with BoltzTraP2's limit on the Fermi function's argument (fd._FD_XMAX) set to 60. For the second set, our script finds the mean squared velocity at each energy in bins of 0.005 meV, on up to eight randomly shifted k-meshes.", "BoltzTraP2 interpolated the bands from 612 k-points that symmetry leaves distinct, and misses further points near the edges by about 1 meV. The crystal's lattice planes lie up to 11.3 Å apart, so each k-point near a band edge was put on a line of 16 across the zone, at right angles to those planes. As a check, the sums were repeated with lines of half as many, and with a Fourier series that is smoother from one line to the next, each time with other random shifts. That changes the given tables of Seebeck coefficients and conductivities by 2% or less, with a coefficient's size taken as at least 86 μV/K and at most 500.", "The highest power factor is sought among the dopings of 10¹⁷ to 10²¹ per cm³ that give the coefficient the carriers' own sign, and leave the Fermi level within 0.5 eV of the gap. At 900 K it is still rising at one of those limits. At 300 K its coefficient is under 100 μV/K in size, so the carriers' own conduction of heat would leave a poor thermoelectric."]}, "run_times": {"this_property": ["r²SCAN+SOC single point with band energies, 6 runs (14 atoms, 32 k-points): from 6 s (bands at 6 k-points) to 1.9 min (bands at 97 k-points) on 16 vCPUs, summing to 4.3 min.", "Gaussian-process model of a hybrid's correction to the bands, 4 runs: 2 to 3 s each on 4 vCPUs (AMD EPYC), summing to 9 s.", "HSE06+SOC single point with band energies, 3 runs (14 atoms, 16 k-points, light settings): from 2.7 min (bands at 15 k-points) to 6.5 min (bands at 19 k-points) on 16 vCPUs (Intel Xeon), summing to 12 min.", "r²SCAN+SOC single point with band energies, 3 runs (14 atoms, 32 k-points): from 2.3 min to 3.4 min (both of those: bands at 130 k-points) on 16 vCPUs (Intel Xeon), summing to 8.9 min.", "BoltzTraP2, band interpolation and Boltzmann transport, 3 runs (14 atoms, 20 bands): from 20 s (323 irreducible k-points) to 22 s (612 irreducible k-points) on 4 vCPUs (Intel Xeon), summing to 62 s.", "BoltzTraP2, band interpolation and search for valleys (14 atoms, 20 bands, 229 irreducible k-points): 3 s on 4 vCPUs (Intel Xeon).", "Together these used 6.8 vCPU-hours."]}}